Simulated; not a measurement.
{"formula": "AgAuTe4", "space_group": "P2/c", "property": "relaxed structure and ground state", "method": {"name": "MS2", "program": "VASP 6.6.1", "in_general": "The crystal is relaxed with density functional theory in VASP, a plane-wave PAW code, using MS2, a meta-GGA functional, with spin. DFT starts from a learned potential's guess (PET-MAD or PET-OMat) where that lies near the starting structure, and from the starting structure too where the guess goes far. A few collinear magnetic orders are tried wherever a moment survives, and the relaxation keeps the starting symmetry unless such an order lowers it. All this is at 0 K, for perfectly ordered crystals, without zero-point energy, spin–orbit coupling, a Hubbard U or long-range dispersion forces. VASP gives the energies, forces and stresses, and our own optimiser moves the atoms and the cell, with the stress corrected for the finite cutoff. In our tests, runs on one structure settled in states up to 0.17 eV per atom apart, and volumes were up to 8% too small."}, "values": {"volume_Å3_per_atom": 27.25, "density_g_per_cm3": 8.28, "formation_energy_eV_per_atom": -0.074, "band_gap_eV": 0.0, "magnetic_order": "none"}, "structure": {"cell": {"a": 8.856, "b": 4.417, "c": 10.107, "beta": 124.2}, "sites": [["Ag", "2e", 0, 0.0201, 0.25], ["Au", "2b", 0.5, 0.5, 0], ["Te", "4g", 0.1997, 0.4784, 0.2035], ["Te", "4g", 0.309, 0.0903, 0.0468]], "relaxed_in": "MS2", "starting_structure": "a measured one from the Crystallography Open Database", "before_relaxation": {"space_group": "P2/c", "cell": {"a": 8.864, "b": 4.478, "c": 10.178, "beta": 124.44}, "sites": [["Ag", "2e", 0, 0.0182, 0.25], ["Au", "2b", 0.5, 0.5, 0], ["Te", "4g", 0.2014, 0.4722, 0.2011], ["Te", "4g", 0.3089, 0.0955, 0.0455]]}}, "measured": ["Measured at an unlisted temperature: a = 8.864 Å, b = 4.478 Å, c = 10.178 Å and β = 124.44° (TMPM. Tschermaks Mineralogische und Petrographische Mitteilungen 33, 203, 1984; COD 1509207). The relaxed volume is 1.9% smaller. In the measured cell, the relaxed fractional coordinates put every atom within 0.05 Å of its measured place."], "notes_on_the_results": {"notes": ["Relaxed AgAuTe₄: space group P2/c, 12 atoms in the primitive cell, 27.25 Å³ per atom, 8.28 g/cm³", "Neighbours: Ag has 6 Te (2 at 2.74, 2 at 2.90 and 2 at 3.16 Å) [AgTe₆ octahedron, uneven bonds, angles 74 to 106°]. Au has 6 Te (2 at 2.67, 2 at 2.69 and 2 at 3.28 Å) [AuTe₄ square, angles 84 to 96°]. Te1 has 1 Au at 2.67 Å, 1 Te at 2.85 Å and 2 Ag at 2.90 and 3.16 Å. Te2 has 2 Au at 2.69 and 3.28 Å, 1 Ag at 2.74 Å and 1 Te at 2.85 Å.", "Formation energy: −0.074 eV per atom, from fcc Ag (space group Fm-3m), fcc Au (space group Fm-3m) and trigonal Te (space group P3_121).", "Magnetism: no moments. No lower state came from starting with parallel spins.", "Band gap (MS2): none, as the valence and conduction bands overlap, by at least 0.26 eV. The density of states at the Fermi level, averaged over about 0.1 eV, is 0.08 per eV per atom."]}, "run_times": {"this_calculation": ["VASP, MS2 single point, 2 runs (12 atoms, light settings): 3.3 min (80 k-points) and 5.6 min (16 k-points, spin-polarised) on 4 vCPUs (AMD EPYC).", "VASP, MS2 single point, 2 runs (12 atoms): 4.2 min (144 k-points) and 4.5 min (80 k-points, spin-polarised, light settings) on 16 vCPUs (AMD EPYC).", "The learned potential PET-OMat, finite-difference Hessian to precondition DFT's relaxation, 2 runs (12 atoms): 11 to 15 s each on 4 vCPUs (AMD EPYC).", "VASP, MS2 relaxation, 2 runs (12 atoms): 7.1 min (72 k-points, 3 steps) and 8.0 min (32 k-points, 5 steps) on 16 vCPUs.", "VASP, MS2 single point with band energies (12 atoms, 144 k-points, bands at 601 k-points): 54 min on 16 vCPUs (AMD EPYC).", "Together these used 21 vCPU-hours."]}}